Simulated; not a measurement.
{"formula": "KHg2PdBr8", "space_group": "P-1", "property": "magnetic ground state among collinear orders", "method": {"name": "r²SCAN+rVV10", "program": "dft", "known_error": "On insulators without a U in our tests, it told rightly whether a magnet has a net moment or is an antiferromagnet in 124 of 135, missed measured ordered moments by 0.4 μB on average, and gave an order to 9 of 22 that really have none. Its competing phases and elements may have used any of our builds. Put on one zero, their energies agreed within 0.13 meV per atom in nine of ten, but about one magnetic run in fifty ended in another state."}, "notes": ["The moments are spins alone, and a site's is that within a sphere whose radius is about 0.4 of its atom's shortest bond.", "A label such as Br1 counts that element's sites, in the structure's order.", "The values with spin–orbit coupling rest on a further run, with no atom moved and the spins started along c. All the others leave it out.", "Without a U, the gap in r²SCAN+rVV10 of a compound with moments on an open d shell can be several times too narrow."], "caution": "Some of these results are doubtful; see the notes after them.", "values": {"magnetic_order": "antiferromagnetic", "kind_of_order_is_decided_in_this_method": true, "net_moment_μB_per_formula_unit": 0.0, "site_moments_μB": {"Pd": [0.49, -0.49], "Br1": [0.13, -0.13]}, "with_spin_orbit": {"sizes_of_spin_moments_μB": {"Pd": 0.48}}, "without_it_on_the_same_k_points": {"sizes_of_spin_moments_μB": {"Pd": 0.49}}, "list_of_orders": [{"order": "the ground state's order (spins opposed in all of the Pd–Pd pairs at 6.53 Å, none at 6.65 Å and all at 9.08 Å)", "energy_meV_per_magnetic_atom": -10.9}, {"order": "spins opposed in none of the Pd–Pd pairs at 6.53 Å, all at 6.65 Å and all at 9.08 Å", "energy_meV_per_magnetic_atom": -10.9}, {"order": "spins opposed in all of the Pd–Pd pairs at 6.53 Å, all at 6.65 Å and all at 9.08 Å", "energy_meV_per_magnetic_atom": -10.3}, {"order": "spins opposed in none of the Pd–Pd pairs at 6.53 Å, none at 6.65 Å and all at 9.08 Å", "energy_meV_per_magnetic_atom": -10.1}, {"order": "parallel spins", "energy_meV_per_magnetic_atom": 0}]}, "structure": {"cell": {"a": 6.65, "b": 6.53, "c": 9.103, "alpha": 111.22, "beta": 92.46, "gamma": 102.19}, "sites": [["K", "1a", 0, 0, 0], ["Hg", "2i", 0.5163, 0.2816, 0.771], ["Pd", "1b", 0, 0, 0.5], ["Br", "2i", 0.0789, 0.6786, 0.2271], ["Br", "2i", 0.2198, 0.884, 0.6667], ["Br", "2i", 0.3071, 0.2767, 0.4854], ["Br", "2i", 0.4942, 0.2815, 0.0876]], "relaxed_in": "r²SCAN+rVV10", "starting_structure": "a calculated one from the Alexandria database"}, "ground_state": {"method": "r²SCAN+rVV10", "program": "dft", "energy_above_hull_meV_per_atom": 47}, "notes_on_the_results": {"notes": ["By their coarse meshes of k-points, the list's energies can be several meV off.", "The crystal's relaxation moved far from the starting structure.", "Spins are opposed in all of the Pd–Pd pairs at 6.53 Å and in none at 6.65 Å. The spins form alternating (010) layers, 5.9 Å apart. With its spins parallel, the net moment is 1.00 μB per formula unit, which counts the spin outside the spheres too.", "This is the lowest state found from 13 collinear starts. The list's distances and energies, per Pd, are from rougher runs with fewer k-points, on the structure relaxed from parallel spins. With the full k-points, and relaxed only where that promised a gain, this state lies 10.8 meV per Pd below parallel spins. Relaxing this order promised next to no gain, so its structure is the one to which the parallel start relaxed. The list leaves out further states, from −0.8 up."]}}